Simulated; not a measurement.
{"formula": "BaGaF5", "space_group": "P2_12_12_1", "property": "dielectric response", "method": {"name": "r²SCAN perturbation theory, at 0 K", "program": "dft", "known_error": "In our tests against measurements, in r²SCAN, electronic permittivities of main-group and closed-shell compounds were typically 4% too high (65 crystals), and static ones under 20 were 4% off (85, mostly measured at room temperature)."}, "notes": ["The indices and the reflectance, at normal incidence, hold well below the gap and above the vibrations, and the polarisability is by Clausius and Mossotti's relation. A single permittivity is a mean over directions, and the single index and the reflectance follow from the mean electronic permittivity. The principal indices are listed lowest first, and the birefringence is their spread.", "Tensors have x along a and y in the plane of a and b, and a Born tensor is that of the atom at its site's listed position, with a row for each direction of the field. An element's sites are numbered in the structure's order.", "The listed frequencies are harmonic, at Γ and transverse, with each degenerate set given once. Stability away from Γ wasn't calculated.", "The static permittivity is for a cell that keeps its shape, so it leaves out any part from a piezoelectric strain.", "The remaining notes are on the crystal's structure and ground state.", "The gap of a halide in r²SCAN is typically 25 to 35% too narrow, by our tests."], "caution": "The crystal's structure or ground state is in some doubt; see the notes after the results.", "structure": {"cell": {"a": 4.93, "b": 5.679, "c": 13.933}, "sites": [["Ba", "4a", 0.2243, 0.1561, 0.1586], ["Ga", "4a", 0.1802, 0.1428, 0.4152], ["F", "4a", 0.0158, 0.8619, 0.002], ["F", "4a", 0.0356, 0.8945, 0.4846], ["F", "4a", 0.1189, 0.648, 0.1701], ["F", "4a", 0.1612, 0.0731, 0.8295], ["F", "4a", 0.1905, 0.6018, 0.8447]], "relaxed_in": "r²SCAN", "starting_structure": "a measured one from the Crystallography Open Database"}, "values": {"static_permittivity": 9.02, "electronic_permittivity": 2.33, "ionic_permittivity": 6.68, "refractive_index": 1.53, "principal_refractive_indices": [1.517, 1.528, 1.537], "birefringence": 0.019, "reflectance_below_the_gap": 0.044, "electronic_polarisability_Å3_per_formula_unit": 7.16, "static_permittivity_tensor": [[9.11, 0, 0], [0, 9.12, 0], [0, 0, 8.82]], "electronic_permittivity_tensor": [[2.3, 0, 0], [0, 2.34, 0], [0, 0, 2.36]], "born_charges_e": [{"site": "Ba", "mean": 2.68, "tensor": [[2.61, -0.04, 0.03], [-0.03, 2.69, -0.02], [-0.03, -0.03, 2.73]]}, {"site": "Ga", "mean": 3.0, "tensor": [[2.95, -0.13, -0.06], [0.04, 2.94, 0.06], [0.08, 0.04, 3.12]]}, {"site": "F1", "mean": -1.14, "tensor": [[-1.22, -0.24, 0.43], [-0.26, -0.95, 0.15], [0.43, 0.14, -1.25]]}, {"site": "F2", "mean": -1.11, "tensor": [[-0.91, -0.19, -0.14], [-0.21, -1.12, 0.1], [-0.16, 0.1, -1.3]]}, {"site": "F3", "mean": -1.13, "tensor": [[-1.1, 0, -0.12], [0, -1.2, 0], [-0.13, -0.01, -1.1]]}, {"site": "F4", "mean": -1.17, "tensor": [[-1.17, 0.31, -0.08], [0.32, -1.17, 0.1], [-0.08, 0.09, -1.16]]}, {"site": "F5", "mean": -1.13, "tensor": [[-1.16, -0.22, -0.09], [-0.24, -1.2, -0.15], [-0.06, -0.14, -1.03]]}], "infrared_active_frequencies_cm-1": [52, 60, 74, 75, 83, 91, 101, 105, 107, 111, 114, 114, 118, 123, 126, 128, 139, 139, 158, 163, 165, 182, 183, 186, 209, 211, 214, 229, 248, 253, 261, 265, 266, 274, 283, 286, 297, 300, 307, 315, 328, 330, 344, 353, 361, 392, 401, 406, 443, 450, 459, 486, 493, 504, 537, 539, 551, 563, 570, 588], "permittivity_that_each_adds": [0.06, 0.0, 0.24, 0.07, 0.61, 0.07, 0.99, 0.07, 0.17, 1.07, 0.04, 0.17, 0.4, 0.0, 0.01, 0.19, 0.1, 0.02, 0.12, 0.15, 0.0, 0.04, 0.02, 0.01, 0.07, 0.05, 0.0, 0.59, 0.0, 0.18, 0.01, 0.0, 0.01, 0.08, 0.32, 0.15, 0.0, 0.01, 0.0, 0.01, 0.08, 0.0, 0.02, 0.02, 0.0, 0.0, 0.0, 0.0, 0.03, 0.01, 0.0, 0.12, 0.07, 0.11, 0.04, 0.01, 0.0, 0.01, 0.01, 0.01], "other_optical_frequencies_cm-1": [38, 46, 80, 102, 106, 117, 131, 173, 188, 218, 226, 247, 261, 293, 312, 333, 394, 436, 479, 536, 558], "highest_polar_longitudinal_frequency_cm-1": 595}, "ground_state": {"method": "r²SCAN", "program": "dft", "energy_above_hull_meV_per_atom": 0, "magnetic_order": "none"}, "notes_on_the_results": {"notes": ["Of the 6.68 that the ions add to the mean permittivity, 1.07 comes from the vibration at 111 cm⁻¹ (kinetic energy 55% F and 35% Ba), 0.99 from that at 101 cm⁻¹ (43% Ba, 42% F and 15% Ga) and 0.61 from that at 83 cm⁻¹ (51% F and 42% Ba). The lowest vibration that adds 0.1 or more is at 74 cm⁻¹ (52% Ba, 30% F and 18% Ga), and adds 0.24. The polar vibrations' mean frequency, weighted by what each adds and taken over inverse squares, is 120 cm⁻¹.", "The lowest optical vibration's kinetic energy is 37% F, 35% Ba and 28% Ga, and the highest one's 80% F and 20% Ga.", "The remaining notes are on the crystal's structure and ground state.", "Learned potentials relaxed some other structures of this formula and put them higher, and DFT didn't calculate them, so one may still be lower."]}, "run_times": {"this_property": ["r²SCAN DFPT Γ-point phonons, permittivity and Born charges with their ground state (28 atoms, 24 k-points, further k-points of its own for the field's response): 1.9 min on 16 vCPUs (AMD EPYC)."]}}